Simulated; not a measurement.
{"material": "amorphous Ti₅₁Zr₄₉ oxide", "family": "optical oxide films and glasses", "design": {"base": "Ti", "second": "Zr", "second_percent": 49, "third": null, "third_percent": 0, "fourth": null, "fourth_percent": 0}, "nominal_atomic_percent": {"O": 66.67, "Ti": 17.0, "Zr": 16.33}, "method": "The learned potential PET-MAD-S 1.6 cooled 6 melts of about 100 atoms (starting temperature 3700 to 3900 K) at 81 to 250 K/ps, with its pressure corrected to DFT's, to 45% of their starting temperature, and then to 300 K in a few ps. r²SCAN+rVV10 then relaxed each glass's atoms and volume at 0 K. Springs kept the hot anions from pairing. So fast a quench leaves more disorder than a real glass has, and the composition may really crystallise or unmix. VASP then calculated the cells in r²SCAN+rVV10 at one k-point, without spin. A cell counts as relaxed if no force is over 0.15 eV/Å. A learned potential proposes how the ions follow a strain or a field, and directions in which it slides are pinned. That can leave one cell's modulus a fifth too high. The moduli are Voigt's averages, an upper bound. Neighbours are counted within 1.32 times the cation's usual distance to its three nearest anions, and their means are over the cations. The mean bond length averages each kind of bond's median. The formation energy is from the elements' crystals and molecules, whose runs had their own cutoff and k-meshes, with no correction. The electrons' responses are plain r²SCAN's. The spectrum is of independent electrons on a finer mesh, with the empty bands raised by HSE06's shift. Tauc's line is fitted where α is 30,000 to 200,000 per cm, and no gap is given where it ends well below the cells' lowest transitions. The index is at 633 nm, from ε∞ in a finite field, with that spectrum's dispersion.", "check_against_measurements": {"summary": "Against measurements on dense films and bulk glasses of oxides and oxynitrides, this method's mean error, and its root-mean-square error in a change, were: density 1% low and 5% (45 cases); Young's modulus 18% low and 21% (29 cases); index 1% high and 3% (34 cases); dielectric constant κ 3% low and 37% (76 cases); Tauc gap 13% low and 23% (31 cases, and 1 with no value). Over amorphous materials of all sorts, they were 1% high and 2% for 50 bond lengths, and 1% high and 13% for 53 coordination numbers. No formation energy or thermal conductivity was compared.", "properties": {"density": {"bar": "met", "least_change_taken_as_resolved": "12%"}, "Young's modulus": {"bar": "missed, with an error in a change of 21% (23% among films), against a bar of 11% and 64% for predicting no change", "least_change_taken_as_resolved": "26%"}, "refractive index": {"bar": "missed, with an error in a change of 4.1% among films, against a bar of 3.5% and 19% for predicting no change", "least_change_taken_as_resolved": "7%"}, "dielectric constant κ": {"bar": "missed, with an error in a change of 37% (45% among films), against a bar of 15% and 90% for predicting no change", "least_change_taken_as_resolved": "57%"}, "Tauc gap": {"bar": "missed, with an error in a change of 23%, against a bar of 9% and 39% for predicting no change", "least_change_taken_as_resolved": "26%"}, "mean bond length": {"bar": "missed, with an error in a change of 2.7% among films, against a bar of 2% and 22% for predicting no change", "least_change_taken_as_resolved": "4%"}, "mean coordination number": {"bar": "missed, with an error in a change of 13% (15% among films), against a bar of 10% and 69% for predicting no change", "least_change_taken_as_resolved": "17%"}}}, "known_limit": "In the comparison with measurements, five of nine films with much La or Zr had a calculated κ of 1.6 to 1.8 times the measured one, though two of LaLuO₃ had a third too little. So a rise in κ that comes from adding either may not be real.", "density_g_per_cm3": {"mean": 4.796, "standard_error": 0.034, "cells": 6}, "youngs_modulus_gpa": {"mean": 133.706, "standard_error": 8.956, "cells": 6}, "refractive_index": {"mean": 2.315, "standard_error": 0.011, "cells": 4}, "static_dielectric_constant": {"mean": 29.187, "standard_error": 1.06, "cells": 4}, "tauc_gap_ev": {"mean": 4.138, "standard_error": 0.025, "cells": 4}, "mean_coordination": {"mean": 6.245, "standard_error": 0.062, "cells": 6}, "mean_bond_length_angstrom": {"mean": 2.053, "standard_error": 0.006, "cells": 6}, "formation_energy_ev_per_atom": {"mean": -3.476, "standard_error": 0.005, "cells": 6}, "reuss_lower_bound_on_youngs_modulus_gpa": 116.159, "neighbours": {"O": {"Ti": {"number": 1.438, "median_distance_angstrom": 1.942}, "Zr": {"number": 1.685, "median_distance_angstrom": 2.148}}, "Ti": {"O": {"number": 5.637, "median_distance_angstrom": 1.942}}, "Zr": {"O": {"number": 6.878, "median_distance_angstrom": 2.148}}}, "spectrum": {"note": "Near and below the gap it includes the defect states that so fast a quench leaves.", "photon_energy_ev": [3.1, 3.6, 4.1, 4.6, 5.1, 5.6, 6.1, 6.6, 7.1], "epsilon_2": [0.0, 0.0, 0.023, 0.662, 2.509, 4.533, 5.245, 5.331, 5.634]}, "notes_on_the_results": {"remarks": ["1 of the 6 melts showed Bragg peaks at first, and ended amorphous only when cooled again, faster.", "HSE06's highest filled and lowest empty levels at Γ, which may be a defect's, lie 4.12, 4.12, 4.13, 4.01 eV apart in the cells. It puts the six levels on each side of the gap 1.19 eV further apart, on average, than r²SCAN does.", "Tauc's line is fitted to the cells' mean r²SCAN spectrum of independent electrons, raised by that much, where α is 30,000 to 200,000 cm⁻¹. α first reaches 10,000 cm⁻¹ at 4.30 eV and 100,000 cm⁻¹ at 4.80 eV.", "The cells' own indices are 2.346, 2.307, 2.309, 2.298, and those cells' mean density is 4.761 g/cm³."]}, "run_times": ["melt and quench on the learned potential PET-MAD-S 1.6 (with VASP's single points, to correct its pressure), 4 runs (99 atoms): 5,512 to 8,112 s each on 4 vCPUs (Intel Xeon).", "r²SCAN+rVV10 relaxation in VASP, 6 runs (99 to 102 atoms): 476 to 4,487 s each on 16 vCPUs (AMD EPYC, Intel Xeon).", "r²SCAN response to a field in VASP, 4 runs (99 to 102 atoms): 1,223 to 3,335 s each on 16 vCPUs (AMD EPYC, Intel Xeon).", "r²SCAN+rVV10 force constants in VASP, 4 runs (99 to 102 atoms): 493 to 1,671 s each on 16 vCPUs (AMD EPYC, Intel Xeon).", "r²SCAN+rVV10 elastic constants in VASP, 6 runs (99 to 102 atoms): 979 to 3,210 s each on 16 vCPUs (AMD EPYC, Intel Xeon).", "HSE06 levels in VASP, 4 runs (99 to 102 atoms): 225 to 377 s each on 16 vCPUs (AMD EPYC, Intel Xeon).", "r²SCAN optical spectrum in VASP, 4 runs (99 to 102 atoms): 587 to 719 s each on 16 vCPUs (AMD EPYC, Intel Xeon).", "melt and quench on the learned potential PET-MAD-S 1.6, 2 runs (102 atoms): 3,534 to 3,913 s each on 4 vCPUs (Intel Xeon)."]}